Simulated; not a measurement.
{"series": "Crystals in P6_3/mcm with 4+6 La, 6 Pb and 2 X in the primitive cell: Hall coefficients", "what_changes": "the element X, and at times its site or the structure's type", "about": "These values are gathered from the members' own records, and the series may have further members that aren't given here. A pair of members is compared in the methods that have both. The methods disagree on it if two put it in opposite orders, each by more than any stated margin, and it's otherwise too close to tell if one is within that margin. Signs are counted likewise. A percentage is null where the mean size is within the margin. Agreement between methods doesn't show that they're right.", "quantities": [{"quantity": "the mean weak-field Hall coefficient at 295 K, for equal mean free paths, in 1e-10 m³/C", "methods_and_checks": ["Plane-wave PAW DFT, on perfect crystals at zero pressure, some of which may really be disordered, or stable only at another pressure or temperature. The main method is r²SCAN. Every method takes the main one's 0 K lattice. The transport is semiclassical, and the scattering isn't calculated: all states are assumed to have equal paths. The mean is a third of the Hall tensor's trace, and is negative for electrons. Our Hall coefficients missed their lab check, which was fixed beforehand for equal paths. In 15 nonmagnetic compounds at room temperature, two of them silicides and none an aluminide, the main method's differed from the measured ones by a median 59%, with one sign wrong, and 5 of 14 elements' signs were wrong too. For equal times the compounds' differed by 57%, with no sign wrong. With the phonons' own scattering they differed by 39%, with no sign wrong, in the 14 that gave a value. Most of the measurements are of films or were read off figures, and three doubtful ones were left out. Other studies of three of our worst misses, which we looked for only afterwards, differ from those used by up to tenfold and lie nearer to ours, so these figures may overstate our errors up to twofold."], "members": [{"member": "La5Pb3P (P6_3/mcm)", "note": "In r²SCAN, PBEsol, LAK, HSE06 and r²SCAN with spin–orbit coupling its Fermi surface is small, so a slight shift of its bands or slight doping could change these values greatly. In HSE06 the program found a gap on its coarse mesh, and warned that it may be false. The mean Hall coefficient's sign depends on the scattering: r²SCAN's for equal paths is the opposite of that for equal times, and so may be wrong. In r²SCAN its bands' parts of the mean Hall coefficient for equal paths nearly cancel, so unequal scattering could change even its sign.", "r²SCAN": -40.1, "PBEsol": -77.6, "LAK": -34.2, "HSE06": -50.7, "r²SCAN with spin–orbit coupling": -199.0}, {"member": "La5Pb3As (P6_3/mcm)", "note": "In r²SCAN, PBEsol, LAK, HSE06 and r²SCAN with spin–orbit coupling its Fermi surface is small, so a slight shift of its bands or slight doping could change these values greatly. In HSE06 the program found a gap on its coarse mesh, and warned that it may be false. The mean Hall coefficient's sign depends on the scattering: r²SCAN's for equal paths is the opposite of that for equal times, and so may be wrong. In r²SCAN its bands' parts of the mean Hall coefficient for equal paths nearly cancel, so unequal scattering could change even its sign.", "r²SCAN": -43.7, "PBEsol": -77.7, "LAK": -30.3, "HSE06": -53.9, "r²SCAN with spin–orbit coupling": -200.0}, {"member": "La5RuPb3 (P6_3/mcm)", "note": "In HSE06 the program warned of a possible lower state, with a gap or unpaired spins, though true metals can get that warning too. None was searched for. The mean Hall coefficient's sign depends on the scattering: r²SCAN's for equal paths is the opposite of that for equal times, and so may be wrong. In r²SCAN its ρλ differs 3.1-fold between directions, so a polycrystal's Hall coefficient can lie far from this mean. In r²SCAN with spin–orbit coupling the Hall tensor's terms change sharply with energy, which our row of energies may not resolve, so at 295 K it may be 10% off or more.", "r²SCAN": 3.9, "PBEsol": 4.05, "LAK": 3.49, "HSE06": -1.6, "r²SCAN with spin–orbit coupling": -4.55}, {"member": "La5Pb3Sb (P6_3/mcm)"}]}, {"quantity": "the mean weak-field Hall coefficient at 295 K, for equal relaxation times, in 1e-10 m³/C", "methods_and_checks": ["Plane-wave PAW DFT, on perfect crystals at zero pressure, some of which may really be disordered, or stable only at another pressure or temperature. The main method is r²SCAN. Every method takes the main one's 0 K lattice. The transport is semiclassical, and the scattering isn't calculated: all states are assumed to have equal times. The mean is a third of the Hall tensor's trace, and is negative for electrons. Our Hall coefficients missed their lab check, which was fixed beforehand for equal paths. In 15 nonmagnetic compounds at room temperature, two of them silicides and none an aluminide, the main method's differed from the measured ones by a median 59%, with one sign wrong, and 5 of 14 elements' signs were wrong too. For equal times the compounds' differed by 57%, with no sign wrong. With the phonons' own scattering they differed by 39%, with no sign wrong, in the 14 that gave a value. Most of the measurements are of films or were read off figures, and three doubtful ones were left out. Other studies of three of our worst misses, which we looked for only afterwards, differ from those used by up to tenfold and lie nearer to ours, so these figures may overstate our errors up to twofold."], "members": [{"member": "La5Pb3P (P6_3/mcm)", "note": "In r²SCAN, PBEsol, LAK, HSE06 and r²SCAN with spin–orbit coupling its Fermi surface is small, so a slight shift of its bands or slight doping could change these values greatly. In HSE06 the program found a gap on its coarse mesh, and warned that it may be false. The mean Hall coefficient's sign depends on the scattering: r²SCAN's for equal paths is the opposite of that for equal times, and so may be wrong. In r²SCAN its bands' parts of the mean Hall coefficient for equal paths nearly cancel, so unequal scattering could change even its sign.", "r²SCAN": 92.6, "PBEsol": -79.6, "LAK": 63.5, "HSE06": 159.0, "r²SCAN with spin–orbit coupling": -279.0}, {"member": "La5Pb3As (P6_3/mcm)", "note": "In r²SCAN, PBEsol, LAK, HSE06 and r²SCAN with spin–orbit coupling its Fermi surface is small, so a slight shift of its bands or slight doping could change these values greatly. In HSE06 the program found a gap on its coarse mesh, and warned that it may be false. The mean Hall coefficient's sign depends on the scattering: r²SCAN's for equal paths is the opposite of that for equal times, and so may be wrong. In r²SCAN its bands' parts of the mean Hall coefficient for equal paths nearly cancel, so unequal scattering could change even its sign.", "r²SCAN": 111.0, "PBEsol": -64.0, "LAK": 98.3, "HSE06": 170.0, "r²SCAN with spin–orbit coupling": -229.0}, {"member": "La5RuPb3 (P6_3/mcm)", "note": "In HSE06 the program warned of a possible lower state, with a gap or unpaired spins, though true metals can get that warning too. None was searched for. The mean Hall coefficient's sign depends on the scattering: r²SCAN's for equal paths is the opposite of that for equal times, and so may be wrong. In r²SCAN its ρλ differs 3.1-fold between directions, so a polycrystal's Hall coefficient can lie far from this mean. In r²SCAN with spin–orbit coupling the Hall tensor's terms change sharply with energy, which our row of energies may not resolve, so at 295 K it may be 10% off or more.", "r²SCAN": -2.88, "PBEsol": 3.05, "LAK": -2.16, "HSE06": -2.15, "r²SCAN with spin–orbit coupling": -10.8}, {"member": "La5Pb3Sb (P6_3/mcm)"}]}, {"quantity": "the transverse magnetoresistance at 295 K, in 10 T and for a path of 10 nm, in %", "methods_and_checks": ["Plane-wave PAW DFT, on perfect crystals at zero pressure, some of which may really be disordered, or stable only at another pressure or temperature. The main method is r²SCAN. Every method takes the main one's 0 K lattice. The transport is semiclassical, and the scattering isn't calculated: all states are assumed to have equal paths. It's a mean over three axes at right angles, and has no lab check."], "members": [{"member": "La5Pb3P (P6_3/mcm)", "note": "In r²SCAN, PBEsol, LAK, HSE06 and r²SCAN with spin–orbit coupling its Fermi surface is small, so a slight shift of its bands or slight doping could change these values greatly. In HSE06 the program found a gap on its coarse mesh, and warned that it may be false.", "r²SCAN": 8.1, "PBEsol": 7.3, "LAK": 8.1, "HSE06": 9.5, "r²SCAN with spin–orbit coupling": 6.7}, {"member": "La5Pb3As (P6_3/mcm)", "note": "In r²SCAN, PBEsol, LAK, HSE06 and r²SCAN with spin–orbit coupling its Fermi surface is small, so a slight shift of its bands or slight doping could change these values greatly. In HSE06 the program found a gap on its coarse mesh, and warned that it may be false.", "r²SCAN": 8.6, "PBEsol": 7.8, "LAK": 8.3, "HSE06": 10.0, "r²SCAN with spin–orbit coupling": 6.6}, {"member": "La5RuPb3 (P6_3/mcm)", "note": "In HSE06 the program warned of a possible lower state, with a gap or unpaired spins, though true metals can get that warning too. None was searched for.", "r²SCAN": 4.3, "PBEsol": 4.4, "LAK": 4.3, "HSE06": 4.0, "r²SCAN with spin–orbit coupling": 3.6}, {"member": "La5Pb3Sb (P6_3/mcm)"}]}]}